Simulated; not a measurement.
{"step": "Si2Cl6* → 2 SiCl3*", "covered_by": "Br*, 6 in the cell, or 4.8 a nm²", "face": "tetragonal MoSi₂(112)", "about": "Part of a network of reactions for the thermal atomic layer deposition of MoSi2 on itself. The slab was cut from the crystal at rev-vdW-DF2's lattice (a = 3.215, c = 7.867 Å), and is 8.3 Å thick, with its lowest 57% of atoms held and Si outermost. In rev-vdW-DF2 it had the lowest surface energy of 19 endings of 9 low-index faces that aren't polar, each in its smallest cell, at chemical potentials midway between those of the film's equilibria with its two neighbouring solids. In rev-vdW-DF2's tests of this slab with Cl, CO and an adatom, a finer k-mesh than the energies' moved an energy of adsorption by up to 0.02 eV (1.8%), a wider cell (where the site was the same) by 0.03 eV (2.3%), and more held layers by 0.09 eV (7.4%), where the percentages are of those energies' mean size. Its outer atoms shift off their symmetric places, in patterns that lie within 0.02 eV a cell of one another. The film is taken to be this form of the crystal, though it may grow in another, or be amorphous.", "method": "Plane-wave PAW DFT in our DFT code. rev-vdW-DF2 made the structures and vibrations, from starts that learned potentials proposed, and r²SCAN+rVV10, optB88-vdW and RPBE are single points on those structures. optB88-vdW is close kin to rev-vdW-DF2, so their agreement shows little. RPBE has no dispersion, so it binds large fragments too weakly, to the slab and to each other. A star marks what is adsorbed. Energies are electronic, with no zero-point energy unless they say so. PET-MAD ran with D3 dispersion. The slab is Mo24Si60, with its lowest 48 atoms held, in a cell of 1.24 nm² by 27.5 Å, with a dipole correction. Its k-mesh is 2×2 shifted for structures and 3×3 for energies, which are extrapolated from a Gaussian smearing of 0.2 eV. Each energy had a search for lower electronic states. rev-vdW-DF2's also tested for a magnet, and the other methods have spin only where it found one. In a bond or a structure the slab's atoms are marked (s) and the layer's (l), and z is from the slab's highest atom under the layer alone. Atoms count as bonded within 1.22 times the sum of their covalent radii plus 0.1 Å, and hollows of different stacking aren't told apart. Wavenumbers are with the slab held still, so by the reduced mass the stretch of a bond to one of its atoms is too low, by up to about half where that atom is much the lighter. The layer is held still too, so the stretch of a heavy atom's bond to one of its light atoms can be several times too low. The layer's copies are spectators, and whatever the equation names is added to them. Every structure has that same count, which stay whole on the slab but are arranged anew, and its energy is taken against the layer alone, as its own search arranged it, which needn't be the lowest way. What is added can squeeze the spectators into the rest of a small cell, which can cost more than on a wide face at this coverage. Only a metal atom that is added, bare or in a complex, may bond to spectators, and not if one of its ligands is their like. Any other bond to one counts as another species, and so as another step. Whether such a layer would form, or last at a process's temperature, isn't tested here. Each reactant and product is at its lowest found, in a cell of its own with the whole layer. But Si2Cl6* was sought by landing the free molecule, so a lower form may lie behind a barrier. A path may pass through such a form, and the values still count from the given one.", "the_layer_alone_in_rev-vdW-DF2": {"copies_by_their_bonds": {"Br to 1 Si": 6}}, "search": "The learned potential PET-MAD began 36 scans and 80 guesses with the bonds half made, tried tops in 272 further arrangements of the spectators, and refined the lowest. DFT tried 2 of its lowest paths, and a lower one may exist. Moves between sites, of the spectators too, are taken to be faster than the step.", "known_errors": ["Against 15 barriers of small molecules on Ru, Rh, Ir and NiAl, derived from measurements (three are those of functionals that match molecular beams, one of them RPBE), the mean absolute error was 0.41 eV (46% of the mean size) in rev-vdW-DF2, 0.50 (55%) in r²SCAN+rVV10, 0.35 (39%) in optB88-vdW and 0.16 (18%) in RPBE. On average rev-vdW-DF2 put the 7 from the gas 0.56 eV (77%) too low, the 5 splittings on the surface 0.29 eV (31%) too low and the 3 recombinations 0.28 eV (22%) too high. In rev-vdW-DF2, 29 differences between them of over 0.2 eV (0.87 on average) were 58% off, and 86% had the right sign. So rev-vdW-DF2 missed our pass mark (0.2 eV and 25%, with differences under 50% off and 85% right in sign). RPBE met it. Trends between faces are barely tested. No measured case had a halogen, a precursor or a large ligand, or was on Mo or a silicide.", "That check is of clean faces. Among spectators only two values were checked, water's binding among O on Ru and CO's barrier to burning among O on Rh (with 0.44 of a layer, against the measured 0.5), and the mean absolute error was 0.18 eV (20% of the mean size) in rev-vdW-DF2, 0.33 (37%) in r²SCAN+rVV10, 0.18 (21%) in optB88-vdW and 0.27 (30%) in RPBE. These are too few for a pass.", "A lower arrangement may exist. A fragment that is no step's reactant has seldom had such a start.", "Of 161 random states and tops on covered faces, a search twice as long from another seed found one lower by over 0.1 eV for 29 (18%), by 1.12 eV at most, and only a higher one for 25. It found one for 1 of the 2 that had none.", "In 14 random cases with no spin in the narrower cells, VASP's r²SCAN+rVV10 gave the saddles' heights over their two ends within 0.008 eV of this program's on average (1.0% of their mean size), and 0.04 eV at worst."], "outcome": "The top is a saddle that was converged on DFT's forces, with a negative curvature along its mode. DFT relaxations from its two sides gave the structures before and after it. Those could stop at 0.05 eV/Å, so either may be a shelf and no true minimum. It's the highest point of a path of several stages, not all of which DFT followed.", "top_above_the_reactants_eV": {"covered": {"rev-vdW-DF2": 2.22, "r²SCAN+rVV10": 2.54, "optB88-vdW": 2.23, "RPBE": 4.75, "range": "2.53 eV, 86% of their mean size (0.32 eV without RPBE)"}}, "top_above_the_free_molecule_eV": {"covered": {"rev-vdW-DF2": 1.84, "r²SCAN+rVV10": 2.12, "optB88-vdW": 1.68, "RPBE": 4.96, "range": "3.28 eV, 124% of their mean size (0.44 eV without RPBE)", "signs": "agree"}}, "rates": {"about": "By transition-state theory, at kT/h over the highest in free energy of the top and the two sides, with no tunnelling, diffusion or count of equivalent paths. Where two fragments meet, a constant is per site, and is to be multiplied by both coverages. The adsorbate's atoms vibrate harmonically on a rigid slab, with imaginary modes and those under 50 cm⁻¹ raised to that, which understates the entropy of what is loosely bound. They leave out the layer's own vibrations and the entropy of its arrangements. The products apart have no energy here, so no rise to them is counted.", "°C": [200, 300, 400], "forward": {"rev-vdW-DF2_zero_point_change_to_the_top_eV": -0.05, "rev-vdW-DF2_prefactor_over_the_top_at_300_°C_per_s": "9.5e+11", "log10_rate_constant_per_s": {"rev-vdW-DF2": [-11.2, -7.1, -4.2], "r²SCAN+rVV10": [-14.7, -10.0, -6.7], "optB88-vdW": [-11.3, -7.2, -4.3], "RPBE": [-38.1, -29.3, -23.2], "range": [26.9, 22.2, 19.0], "range_without_RPBE": [3.5, 2.9, 2.5]}}, "from_the_gas": {"about": "Of an ideal gas that is trapped at every collision, and then either leaves or takes this step, on 15 sites a nm². It assumes a free way to where the path begins, which may be a ready hole in the layer, so the real chance may be orders of magnitude lower.", "collisions_per_site_and_s_at_10_Pa": [4900.0, 4500.0, 4100.0], "log10_chance_per_collision_if_the_way_in_is_free": {"rev-vdW-DF2": [-24.7, -21.1, -18.6], "r²SCAN+rVV10": [-27.7, -23.6, -20.7], "optB88-vdW": [-23.0, -19.7, -17.4], "RPBE": [-57.9, -48.5, -41.9], "range": [34.9, 28.8, 24.5], "range_without_RPBE": [4.7, 3.9, 3.3]}}}, "in_rev-vdW-DF2": {"apart": {"Si2Cl6*": "it lies clear of the slab"}, "along_the_path": {"before": {"eV_against_the_top_on_the_structures_mesh": -0.25, "parting_Si2–Si5_Å": 2.49, "bonded": "Si to 1 Si; Cl to 1 Si"}, "top": {"eV_against_the_top_on_the_structures_mesh": 0.0, "parting_Si2–Si5_Å": 3.16, "bonded": "Si to 1 Si; Cl to 1 Si"}, "after": {"eV_against_the_top_on_the_structures_mesh": -0.54, "parting_Si2–Si5_Å": 4.42, "bonded": "Si to 1 Si; Cl to 1 Si"}}, "at_the_top": {"bonds_to_the_slab_Å": {"Si2–Si(s)": [2.44], "Cl8–Si(s)": [2.16]}, "own_bonds_Å": {"Cl1–Si2": 2.1, "Si2–Cl3": 2.08, "Si2–Cl4": 2.09, "Si5–Cl6": 2.14, "Si5–Cl7": 2.11, "Si5–Cl8": 2.72}, "bader_charge_e": -0.96, "bader_charges_e": {"Cl1": -0.73, "Si2": 1.9, "Cl3": -0.72, "Cl4": -0.72, "Si5": 1.43, "Cl6": -0.73, "Cl7": -0.71, "Cl8": -0.68}, "work_function_eV": {"the_layer_alone": 5.67, "with_it": 5.54}, "wavenumbers_cm-1": "69i 44 50 50 59 73 85 88 91 111 113 119 140 168 182 194 207 263 267 418 451 465 489 521", "to_the_nearest_spectators_Å": ["Cl6–Br(l) 3.23", "Cl8–Br(l) 3.35", "Cl3–Br(l) 3.37"], "structure_Å": "Cl1 0.00 0.00 2.35; Si2 -2.05 -0.44 2.45; Cl3 -1.95 -2.26 3.46; Cl4 -2.75 1.06 3.72; Si5 -4.98 -1.29 3.24; Cl6 -6.35 -0.27 1.95; Cl7 -6.29 -1.89 4.78; Cl8 -4.91 -3.79 2.17; Si(s) -2.63 -0.29 0.08; Si(s) -5.22 -3.58 0.04; Br(l) -9.56 -0.38 2.28; Br(l) -8.09 -3.63 1.12; Br(l) 0.90 -3.54 2.21"}}, "notes": ["The clean face's top is no saddle.", "In RPBE the reactant lies above the free molecule at this structure, so barriers and rates from that state mean little there."], "doubts": ["Some of these results are doubtful; see the notes after them."], "notes_on_the_results": {"doubts": ["The top, with the layer, moves an atom of the slab by about 0.91 Å, so it doesn't simply lie on the face as that was cut.", "Past the top one product has yet to bond to the surface. DFT didn't follow the rest of the way, so the barrier may be too low."]}, "run_times": ["a search for a fragment's layers with the learned potential PET-MAD (102 atoms): 2,178 s on 16 vCPUs (AMD EPYC).", "anneals by molecular dynamics, and relaxations with a learned potential, and not DFT (90 atoms): 118 s on one shared H100.", "relaxations with a learned potential, and not DFT (90 atoms): 1 s on one shared H100.", "rev-vdW-DF2 relaxation of a slab in our DFT code, 4 runs (90 atoms): 54 to 102 s each on 16 vCPUs (AMD EPYC).", "rev-vdW-DF2 single point on a slab in our DFT code, with a search for lower electronic states, 4 runs (90 to 98 atoms): 25 to 496 s each on 16 vCPUs (AMD EPYC, Intel Xeon).", "a search for a fragment's poses with the learned potential PET-MAD (92 atoms): 610 s on 16 vCPUs (AMD EPYC).", "a search for a step's saddles with the learned potential PET-MAD, 2 runs (92 to 98 atoms): 4,203 to 4,495 s each on 16 vCPUs (AMD EPYC).", "a search for a fragment's poses among spectators with the learned potential PET-MAD (98 atoms): 464 s on 16 vCPUs (AMD EPYC).", "rev-vdW-DF2 search for a saddle and its ends in our DFT code, with the learned potential PET-MAD choosing the steps (98 atoms): 694 s on 16 vCPUs (AMD EPYC).", "r²SCAN+rVV10 single point on a slab in our DFT code, with a search for lower electronic states, 2 runs (90 to 98 atoms): 106 to 264 s each on 16 vCPUs (AMD EPYC, Intel Xeon).", "optB88-vdW single point on a slab in our DFT code, with a search for lower electronic states, 2 runs (90 to 98 atoms): 98 to 99 s each on 16 vCPUs (Intel Xeon).", "RPBE single point on a slab in our DFT code, with a search for lower electronic states, 2 runs (90 to 98 atoms): 30 to 111 s each on 16 vCPUs (AMD EPYC, Intel Xeon).", "rev-vdW-DF2 force constants of an adsorbate by finite differences in our DFT code, 2 runs (98 atoms): 295 to 305 s each on 16 vCPUs (AMD EPYC)."]}